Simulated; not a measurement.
{"formula": "BaMgF4", "space_group": "Cmc2_1", "property": "phonon spectrum", "method": {"name": "harmonic phonons by finite displacements in r²SCAN", "program": "The DFT code for the forces and phonopy 4.13 for the interpolation, with our own scripts for the force constants and sums", "known_error": "In our tests of r²SCAN on insulators without moments, the highest optical frequency at Γ, without any longitudinal shift, was typically 1.3% from the measured one (91 crystals) and the entropy at 298 K 1.2% (62), with nine in ten within about 6 and 4%, but one soft polar mode was 30% too low."}, "notes": ["The force constants are from frozen waves at 12 distinct wavevectors, on a superlattice that is at least 11 Å across.", "The LO–TO splitting is from Born charges and ε∞ found by perturbation theory with r²SCAN.", "The optical frequencies at Γ are without the shift of the longitudinal modes.", "The sums over the modes are given whether or not the crystal survives to each temperature, and leave out anharmonicity and thermal expansion.", "An instability between the calculated wavevectors could be missed, as could a weak one to a uniform strain.", "The Debye temperature is that of a Debye spectrum with the same mean frequency, and can lie far from the usual one, which rests on the sound waves.", "The dispersion's lines are in the reciprocal axes of the conventional cell, and run from Γ up to the wave that doubles the primitive cell. A point with * is interpolated, which is least sure for the lowest branches, and can make a real mode imaginary. At ζ = 0 the longitudinal modes have their shift for that direction.", "Wavevectors q are in the reciprocal axes of the conventional cell. After ≡ comes the shortest equivalent one.", "The remaining notes are on the crystal's structure and ground state.", "The gap of a halide in r²SCAN is typically 25 to 35% too narrow, by our tests."], "structure": {"cell": {"a": 4.124, "b": 14.477, "c": 5.819}, "sites": [["Ba", "4a", 0, 0.148, 0], ["Mg", "4a", 0, 0.4141, 0.0366], ["F", "4a", 0, 0.079, 0.5453], ["F", "4a", 0, 0.3039, 0.2337], ["F", "4a", 0, 0.333, 0.772], ["F", "4a", 0, 0.4753, 0.3462]], "relaxed_in": "r²SCAN", "starting_structure": "a measured one from the Crystallography Open Database"}, "values": {"has_imaginary_modes": false, "highest_frequency_cm-1": 569, "optical_frequencies_at_gamma_cm-1": [55, 78, 84, 95, 108, 135, 158, 158, 174, 188, 193, 202, 204, 207, 215, 226, 257, 260, 270, 276, 296, 303, 307, 334, 357, 359, 359, 369, 431, 467, 485, 510, 515], "highest_longitudinal_frequency_at_gamma_cm-1": 569, "frequencies_at_zone_boundary_cm-1": {"q = (1/2, 1/2, 1/2)": [31, 31, 81, 81, 109, 109, 118, 118, 145, 145, 172, 172, 202, 202, 218, 218, 234, 234, 256, 256, 287, 287, 298, 298, 311, 311, 345, 345, 367, 367, 417, 417, 467, 467, 518, 518], "q = (1/2, 1/2, 0)": [44, 52, 84, 91, 103, 115, 121, 127, 136, 150, 153, 170, 179, 206, 218, 229, 233, 243, 267, 270, 277, 282, 286, 293, 297, 316, 336, 342, 366, 379, 408, 445, 461, 478, 509, 515], "q = (1, 0, 0) ≡ (0, 1, 0)": [46, 57, 58, 58, 75, 89, 99, 119, 136, 159, 159, 180, 180, 183, 203, 210, 211, 215, 245, 245, 265, 270, 278, 287, 311, 323, 336, 357, 362, 370, 374, 442, 462, 488, 519, 566], "q = (0, 0, 1/2)": [57, 57, 79, 79, 94, 94, 113, 113, 145, 145, 149, 149, 195, 195, 209, 209, 223, 223, 242, 242, 255, 255, 278, 278, 317, 317, 346, 346, 365, 365, 417, 417, 483, 483, 541, 541], "q = (1, 0, 1/2) ≡ (0, 1, 1/2)": [60, 60, 81, 81, 92, 92, 123, 123, 141, 141, 156, 156, 187, 187, 216, 216, 230, 230, 238, 238, 262, 262, 279, 279, 308, 308, 340, 340, 365, 365, 415, 415, 487, 487, 539, 539]}, "dispersion_cm-1": {"(ζ, 0, 0)": {"ζ = 0": [0, 0, 0, 55, 78, 84, 95, 108, 150, 158, 158, 174, 188, 193, 202, 204, 207, 220, 226, 257, 265, 276, 296, 303, 307, 334, 351, 357, 359, 359, 431, 458, 467, 485, 510, 515], "ζ = 1/2*": [43, 52, 84, 89, 110, 116, 118, 122, 136, 150, 158, 166, 184, 203, 218, 220, 239, 250, 264, 271, 273, 282, 287, 293, 298, 315, 332, 345, 368, 376, 413, 442, 461, 479, 509, 515], "ζ = 1": [46, 57, 58, 58, 75, 89, 99, 119, 136, 159, 159, 180, 180, 183, 203, 210, 211, 215, 245, 245, 265, 270, 278, 287, 311, 323, 336, 357, 362, 370, 374, 442, 462, 488, 519, 566]}, "(0, ζ, 0)": {"ζ = 0": [0, 0, 0, 78, 81, 84, 95, 133, 135, 158, 174, 174, 188, 194, 202, 207, 209, 215, 226, 257, 260, 270, 276, 299, 307, 315, 334, 357, 359, 369, 378, 452, 469, 485, 510, 568], "ζ = 1/2*": [27, 30, 46, 73, 77, 84, 96, 129, 136, 158, 168, 178, 183, 187, 202, 206, 213, 217, 231, 256, 261, 269, 278, 292, 310, 318, 336, 358, 359, 370, 376, 447, 465, 487, 515, 567], "ζ = 1": [46, 57, 58, 58, 75, 89, 99, 119, 136, 159, 159, 180, 180, 183, 203, 210, 211, 215, 245, 245, 265, 270, 278, 287, 311, 323, 336, 357, 362, 370, 374, 442, 462, 488, 519, 566]}, "(0, 0, ζ)": {"ζ = 0": [0, 0, 0, 55, 83, 84, 98, 108, 135, 158, 170, 188, 193, 197, 202, 204, 215, 226, 228, 257, 260, 270, 276, 296, 303, 312, 338, 359, 359, 369, 393, 431, 467, 498, 515, 568], "ζ = 1/4*": [33, 48, 61, 72, 77, 85, 108, 110, 135, 157, 158, 171, 193, 198, 204, 211, 213, 222, 232, 253, 256, 275, 278, 279, 311, 316, 341, 352, 360, 368, 402, 424, 482, 491, 517, 561], "ζ = 1/2": [57, 57, 79, 79, 94, 94, 113, 113, 145, 145, 149, 149, 195, 195, 209, 209, 223, 223, 242, 242, 255, 255, 278, 278, 317, 317, 346, 346, 365, 365, 417, 417, 483, 483, 541, 541]}}, "density_of_states": {"bin_width_cm-1": 40, "percent_of_modes": [1, 8, 11, 10, 7, 12, 11, 11, 8, 4, 4, 4, 5, 3, 0]}, "mean_frequency_cm-1": 252, "mean_frequency_by_element_cm-1": {"Ba": 101, "Mg": 350, "F": 266}, "debye_temperature_of_the_mean_frequency_K": 484, "widest_gap_cm-1": 11, "branch_groups": [{"branches": 34, "range_cm-1": [0, 498], "kinetic_energy_percent": {"F": 67, "Ba": 18, "Mg": 15}}, {"branches": 2, "range_cm-1": [509, 569], "kinetic_energy_percent": {"F": 57, "Mg": 43}}], "zero_point_energy_meV_per_atom": 46.9, "vibrational_free_energy_meV_per_atom": {"50 K": 46, "100 K": 44, "200 K": 30, "298 K": 8, "600 K": -102, "1000 K": -306}, "vibrational_entropy_J_per_K_mol_atoms": {"50 K": 2.5, "100 K": 7.8, "200 K": 18.2, "298 K": 26.2, "600 K": 42.3, "1000 K": 54.8}, "isochoric_heat_capacity_J_per_K_mol_atoms": {"50 K": 4.6, "100 K": 11.1, "200 K": 18.6, "298 K": 21.6, "600 K": 24.0, "1000 K": 24.6}, "isochoric_specific_heat_at_298_K_J_per_g_K": 0.545, "mean_on_site_force_constant_N_per_m": {"Ba": 113, "Mg": 200, "F": 94}, "rms_displacement_along_one_axis_at_298_K_Å": {"Ba": 0.107, "Mg": 0.085, "F": 0.117}, "rms_displacement_along_one_axis_at_0_K_Å": {"Ba": 0.04, "Mg": 0.05, "F": 0.066}, "rms_displacement_by_axis_at_298_K_Å": {"Ba": {"a": 0.078, "b": 0.131, "c": 0.106}, "Mg": {"a": 0.088, "b": 0.086, "c": 0.081}, "F": {"a": 0.11, "b": 0.125, "c": 0.114}}}, "measured": ["Measured: Debye temperature 367.4 K (orthorhombic, 293 K, from elastic constants, from room-temperature elastic constants, Hill average, ultrasonic pulse)."], "ground_state": {"method": "r²SCAN", "program": "dft", "energy_above_hull_meV_per_atom": 4, "magnetic_order": "none"}, "notes_on_the_results": {"notes": ["The zone's boundary is listed only where a wave doubles the cell. The softest mode there has 77% of its kinetic energy on Ba and 22% on F."]}, "run_times": {"this_property": ["r²SCAN single point, 61 runs: from 10 s (12 atoms, 48 k-points) to 38 s (24 atoms, 24 k-points) on 4 vCPUs (AMD EPYC), summing to 20 min.", "r²SCAN single point, 81 runs: from 5 s (36 atoms, 16 k-points) to 45 s (72 atoms, 8 k-points) on 16 vCPUs, summing to 27 min.", "r²SCAN single point, 36 runs (24 atoms, 24 k-points): 16 to 50 s each on 4 vCPUs (Intel Xeon), summing to 18 min.", "r²SCAN DFPT permittivity and Born charges with their ground state (12 atoms, 48 k-points, further k-points of its own for the field's response): 16 s on 4 vCPUs (Intel Xeon 6975P-C).", "phonopy, phonon spectrum and thermal properties from given force constants (12 atoms): 9 s on 4 vCPUs (Intel Xeon).", "phonopy, phonon density of states from given force constants (12 atoms): 3 s on 4 vCPUs (Intel Xeon).", "phonopy, phonon dispersion from given force constants (12 atoms): 1 s on 4 vCPUs (Intel Xeon).", "Together these used 9.7 vCPU-hours."]}}